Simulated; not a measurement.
{"formula": "La3Au5Zn6", "space_group": "Immm", "property": "Mössbauer parameters", "of": {"nucleus": "197Au"}, "method": {"name": "r²SCAN", "program": "dft", "known_error": "Those of linear gold(I) were 11 to 38% too small, and those of square-planar gold(III) up to 1.9 mm/s off, most of all where the measured one is near zero."}, "notes": ["Spin–orbit coupling is left out, which can move the gradients at and beside Au. In our tests it moved some heavy elements' by next to nothing, and Bi's in Bi₂Se₃ by over half.", "The line was fitted to shifts from −1.47 to +2.45 mm/s, so one outside that range may be further off."], "structure": {"cell": {"a": 4.463, "b": 9.501, "c": 13.306}, "sites": [["La", "2a", 0, 0, 0], ["La", "4i", 0, 0, 0.2922], ["Au", "2d", 0.5, 0, 0.5], ["Au", "8l", 0, 0.3497, 0.3437], ["Zn", "4h", 0, 0.1792, 0.5], ["Zn", "8l", 0, 0.2916, 0.1331]], "relaxed_in": "r²SCAN", "starting_structure": "a guess, made by putting other elements into another crystal's structure, and relaxing or resizing it with learned potentials"}, "values": {"sites": {"Au1": {"isomer_shift_mm_per_s": null, "quadrupole_splitting_mm_per_s": -1.59, "Vzz_1e21_V_per_m2": -14.2, "asymmetry": 0.59, "Vzz_axis": "along c"}, "Au2": {"isomer_shift_mm_per_s": null, "quadrupole_splitting_mm_per_s": -2.36, "Vzz_1e21_V_per_m2": -20.3, "asymmetry": 0.77, "Vzz_axis": "at 59° to its shortest bond (to Zn)"}}}, "ground_state": {"method": "r²SCAN", "program": "dft", "energy_above_hull_meV_per_atom": 0, "magnetic_order": "none"}, "notes_on_the_results": {"notes": ["The parameters are for atoms at rest. Velocities are for the γ ray of 77.3 keV. The splitting has the sign of eQVzz, for the ground level's tabulated quadrupole moment Q of +547 mb (Stone, IAEA, INDC(NDS)-0833, 2021). A site's number counts its element's sites in the structure's order.", "At Au1 the isomer shift comes out as +3.40 mm/s.", "At Au2 the isomer shift comes out as +4.78 mm/s.", "By Löwdin's projections in the DFT code, Au1's d orbitals hold 9.71 electrons, and dxy + dx²−y² − (dxz + dyz)/2 − dz² is +0.02, with z along the axis of Vzz; Au2's d orbitals hold 9.67 electrons, and dxy + dx²−y² − (dxz + dyz)/2 − dz² is +0.01, with z along the axis of Vzz. These counts move charge from anions to cations, so they compare only between sites with like neighbours, and to about 0.03 electron. A positive imbalance makes Vzz more positive, but uneven p orbitals, which aren't counted, often outweigh it.", "The isomer shift is against a source in Pt, from the density at the nucleus by a straight line that is fitted to the measured shifts of 12 sites. It misses those by nearly a fifth of their range, so the shift isn't given as a value."]}, "run_times": {"this_property": ["r²SCAN single point with electric field gradients (14 atoms, 675 k-points): 2.3 min on 4 vCPUs (Intel Xeon).", "r²SCAN single point with electric field gradients on a coarser k-mesh as a check (14 atoms, 324 k-points): 76 s on 4 vCPUs (Intel Xeon).", "r²SCAN single point (14 atoms, 324 k-points): 21 s on 16 vCPUs (AMD EPYC).", "Together these used 20 vCPU-minutes."]}}